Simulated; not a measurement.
{"series": "Films of Li2RhAl (space group F-43m) with diffuse faces", "what_changes": "the face and the current's direction", "about": "These values are gathered from the members' own records, and the series may have further members that aren't given here. A pair of members is compared in the methods that have both. The methods disagree on it if two put it in opposite orders, each by more than any stated margin, and it's otherwise too close to tell if one is within that margin. Signs are counted likewise. A percentage is null where the mean size is within the margin. Agreement between methods doesn't show that they're right.", "quantities": [{"quantity": "the resistivity at 10 nm and 295 K, in µΩ cm", "methods_and_checks": ["Plane-wave PAW DFT, on perfect crystals, each at its functional's own 0 K lattice. Each film or square line is a flawless single crystal at 295 K, with the bulk's bands, and with walls that are assumed to scatter every electron diffusely. Grain boundaries, liners, surface states and confinement are left out, so the narrowest widths only show that model's limit. It's solved in the relaxation-time approximation, in which each state takes the transport time of the nearest patch of the Fermi surface in the bulk's full Boltzmann solution for scattering by phonons. A mean is over 192 evenly spread orientations, as for long grains in series. This model passed its lab check on elemental metals' films. With diffuse faces the main method differed from 16 measured rises in resistivity of thin single-crystal films, of 6 elemental metals and nearly all from one laboratory, by 39% on average (12 too low), where our limit for passing is 50%, and gave about half of the one magnet's. It differed from 12 less certain values by a factor of 1.5 on average. An earlier study of this model missed a stricter limit on more films. Lines are unchecked. No compound has a firm check. The indices count a conventional cell whose a, b and c are 5.96, 5.96 and 5.96 Å."], "members": [{"member": "(001), with the current along [110]", "r²SCAN": 12.8, "PBEsol": 12.4, "RPBE": 13.4, "r²SCAN with spin–orbit coupling": 13.0}, {"member": "(001), with the current at right angles to [110]", "r²SCAN": 12.8, "PBEsol": 12.4, "RPBE": 13.4, "r²SCAN with spin–orbit coupling": 13.0}, {"member": "(110), with the current along [1-10]", "r²SCAN": 10.3, "PBEsol": 10.0, "RPBE": 10.7, "r²SCAN with spin–orbit coupling": 10.5}, {"member": "(110), with the current at right angles to [1-10]", "r²SCAN": 12.1, "PBEsol": 11.8, "RPBE": 12.5, "r²SCAN with spin–orbit coupling": 12.3}, {"member": "(111), with the current along [10-1]", "r²SCAN": 11.6, "PBEsol": 11.2, "RPBE": 12.0, "r²SCAN with spin–orbit coupling": 11.8}, {"member": "(111), with the current at right angles to [10-1]", "r²SCAN": 11.6, "PBEsol": 11.2, "RPBE": 12.0, "r²SCAN with spin–orbit coupling": 11.8}], "agreement": {"margin": 0.1, "all methods": {"on_each_member's_sign": {"agree": 6, "disagree": 0}, "on_each_pair's_order": {"agree": 13, "disagree": 0, "too_close_to_tell": 2}}, "PBEsol against r²SCAN": {"on_each_member's_sign": {"agree": 6, "disagree": 0}, "on_each_pair's_order": {"agree": 13, "disagree": 0, "too_close_to_tell": 2}, "mean_difference": -0.367, "mean_absolute_difference_as_percent_of_the_mean_size": 3.1, "mean_absolute_difference_in_changes_between_members_as_percent_of_their_mean_size": 4.8}, "RPBE against r²SCAN": {"on_each_member's_sign": {"agree": 6, "disagree": 0}, "on_each_pair's_order": {"agree": 13, "disagree": 0, "too_close_to_tell": 2}, "mean_difference": 0.467, "mean_absolute_difference_as_percent_of_the_mean_size": 3.9, "mean_absolute_difference_in_changes_between_members_as_percent_of_their_mean_size": 9.6}, "r²SCAN with spin–orbit coupling against r²SCAN": {"on_each_member's_sign": {"agree": 6, "disagree": 0}, "on_each_pair's_order": {"agree": 13, "disagree": 0, "too_close_to_tell": 2}, "mean_difference": 0.2, "mean_absolute_difference_as_percent_of_the_mean_size": 1.7, "mean_absolute_difference_in_changes_between_members_as_percent_of_their_mean_size": 0.0}}}]}